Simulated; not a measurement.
{"formula": "K4Mg2SnGe", "space_group": "Amm2", "property": "orbital make-up of the electronic states", "method": {"name": "r²SCAN, with Löwdin's projections of the states", "program": "our DFT code", "known_error": "In our tests on 61 crystals, our DFT code and VASP agreed within 0.05 eV on a centre and 1 point on a share nine times in ten, but another choice of orbitals often changes a share by 10 to 60% of itself, and typically moves a centre by 0.1 eV, or by 0.3 for an early metal's d and 0.7 for a metal's p."}, "notes": ["Our DFT code projects the states on free atoms' orbitals, made orthogonal by Löwdin's method, and our own script averages over energy, so counts and shares are approximate.", "A shell's centre is the mean energy of the middle 80% of its filled states, over all its element's atoms, and its marks are the means around their 10% and 90% points. Its count includes its share of the bonds, so a formally empty shell has one too.", "Energies are from the valence-band top, and states are counted down to −17 eV. A shell may have gaps between its marks, so its centre is a mean and needn't be a level. Weight in a distant band can pull a mark far out, and the centre too.", "The shares of the highest filled and the lowest empty state are means over any states that are degenerate with them. Those within 0.3 eV can differ, since a flatter band nearby can outweigh that state.", "These states are calculated without spin–orbit coupling, which would split Sn 5p."], "caution": "Some of these results are doubtful; see the notes after them.", "structure": {"cell": {"a": 6.409, "b": 10.838, "c": 8.538}, "sites": [["K", "4d", 0, 0.1682, 0], ["K", "4e", 0.5, 0.1716, 0.2679], ["Mg", "4c", 0.2566, 0, 0.6478], ["Sn", "2a", 0, 0, 0.3847], ["Ge", "2b", 0.5, 0, 0.8912]], "relaxed_in": "r²SCAN", "starting_structure": "a calculated one from the Open Quantum Materials Database"}, "values": {"filled_shells": {"K 3p": {"electrons_per_atom": 6.0, "centre_eV": -15.21, "lower_mark_eV": -15.3, "upper_mark_eV": -15.1}, "Sn 5s": {"electrons_per_atom": 1.7, "centre_eV": -6.53, "lower_mark_eV": -6.7, "upper_mark_eV": -4.0}, "Sn 5p": {"electrons_per_atom": 4.1, "centre_eV": -0.9, "lower_mark_eV": -2.4, "upper_mark_eV": -0.3}, "Ge 4s": {"electrons_per_atom": 1.8, "centre_eV": -7.42, "lower_mark_eV": -7.5, "upper_mark_eV": -4.7}, "Ge 4p": {"electrons_per_atom": 4.1, "centre_eV": -0.87, "lower_mark_eV": -2.4, "upper_mark_eV": -0.3}}, "shares_within_0.3_eV_of_the_valence_band_top_percent": {"Sn 5p": 44, "Ge 4p": 43, "the rest": 13}, "shares_within_0.3_eV_of_the_conduction_band_bottom_percent": {"Sn 5p": 12, "Ge 4p": 7, "Sn 5s": 3, "Ge 4s": 2, "the rest": 76}, "shares_of_the_highest_filled_state_percent": {"Ge 4p": 48, "Sn 5p": 44, "the rest": 9}, "shares_of_the_lowest_empty_state_percent": {"Sn 5s": 14, "Sn 5p": 11, "Ge 4s": 11, "Ge 4p": 3, "the rest": 60}}, "ground_state": {"method": "r²SCAN", "program": "our DFT code", "energy_above_hull_meV_per_atom": 23, "magnetic_order": "none"}, "notes_on_the_results": {"notes": ["The highest energy at which K 3p holds most of the states is −15.02 eV, and the next band begins 7.40 eV above that.", "The rest of the states lies in shells that aren't named, such as most elements' outer s, or in no orbital, as between the atoms. At the conduction-band bottom it is so large that the named shells are a poor description. Most metals' empty p shells aren't projected on, so their neighbours' counts and shares take in part of that weight.", "The remaining notes are on the crystal's structure and ground state.", "In r²SCAN, a gap as narrow as this crystal's is often half the real one, or less."]}, "run_times": {"this_property": ["Our DFT code, r²SCAN single point with density of states (8 atoms, 5×5×5 k-mesh, 9×9×9 k-mesh for the density of states): 37 s on 16 vCPUs (Intel Xeon)."]}}